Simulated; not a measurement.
{"formula": "AgIrF6", "space_group": "R-3", "property": "effective masses", "method": {"name": "r²SCAN without spin–orbit coupling or phonons, as the bare bands' conductivity masses, averaged over each edge's carriers at 300 K", "program": "The DFT code and BoltzTraP2 26.3.1", "known_error": "We have no test on magnets or on bands as narrow as its electrons' and holes', whose masses depend strongly on the functional, and whose real carriers often hop as small polarons."}, "notes": ["A carrier's mass is the harmonic mean over directions.", "The distance to the next band is the least at one k-point, among the states within 0.1 eV of the edge.", "The masses are averaged over magnetic domains.", "Spin–orbit coupling on its heavy atoms can change the masses markedly.", "The moments are held in their order, which a real crystal may have lost at 300 K. Another order, even of nearly the same energy, can halve or double a heavy mass.", "The remaining notes are on the crystal's structure and ground state.", "The ground state's two gaps alone don't show whether spin–orbit coupling has inverted the bands.", "The magnetic orders were compared without spin–orbit coupling, which is strong on Ir, and can change which is lowest.", "r²SCAN can choose the wrong magnetic order, or give one to a crystal that really has none."], "caution": "Some of these results are doubtful; see the notes after them.", "structure": {"cell": {"a": 5.176, "c": 15.009}, "sites": [["Ag", "3a", 0, 0, 0], ["Ir", "3b", 0, 0, 0.5], ["F", "18f", 0.0232, 0.3099, 0.4263]], "relaxed_in": "r²SCAN", "starting_structure": "a calculated one, made by putting other elements into a structure from the Materials Project or the Crystallography Open Database and relaxing it with the learned potential PET-OMat"}, "values": {"electron_mass_mₑ": 10, "electron_masses_by_direction_mₑ": {"in the ab plane": 11, "along c": 9.7}, "electron_density_of_states_mass_mₑ": 12, "effective_density_of_conduction_states_at_300_K_per_cm3": 9.8e+20, "distance_to_the_next_conduction_band_of_its_spin_eV": 0.01, "hole_mass_mₑ": 15, "hole_masses_by_direction_mₑ": {"in the ab plane": 23, "along c": 8.6}, "hole_density_of_states_mass_mₑ": 17, "effective_density_of_valence_states_at_300_K_per_cm3": 1.7e+21, "distance_to_the_next_valence_band_of_its_spin_eV": 0.12}, "ground_state": {"method": "r²SCAN", "program": "dft", "energy_above_hull_meV_per_atom": 0, "magnetic_order": "antiferromagnetic"}, "notes_on_the_results": {"notes": ["The gap of these bands, 0.25 eV, is well under HSE06's, 1.37, so their edges may be other states than the real ones, or have other shapes.", "The magnetic cell is twice as large as the crystal's primitive cell. That folds the bands, so the next band can be the same one, brought from another wavevector.", "The remaining notes are on the crystal's structure and ground state.", "In its magnetic order, a distortion strains the crystal by up to 1.6% and shifts atoms by up to 0.04 Å, which is averaged out in the structure that is given.", "Without a U, the gap in r²SCAN of a compound with moments on an open d shell can be several times too narrow."]}, "run_times": {"this_property": ["r²SCAN single point with band energies, 6 runs (16 atoms, 400 k-points, spin-polarised): from 55 s (bands at 1 k-point) to 96 s (bands at 320 k-points) on 16 vCPUs (AMD EPYC), summing to 7.4 min.", "BoltzTraP2, band interpolation and Boltzmann transport (16 atoms, 10 bands, 409 irreducible k-points): 15 s on 4 vCPUs (AMD EPYC).", "Together these used 2.0 vCPU-hours."]}}